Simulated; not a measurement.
{"material": "amorphous Hf₀.₉Ga₀.₁O₁.₄₂N₀.₃₅ on 4H-SiC", "family": "amorphous insulators on GaN and silicon carbide", "design": {"channel": "4H-SiC", "host": "Hf", "guest": "Ga", "share": 0.1, "nitrogen": 0.2}, "what": "one cell of amorphous Hf₀.₉Ga₀.₁O₁.₄₂N₀.₃₅", "formula": "Ga4Hf35N14O55", "method": "Quenched from the melt with the learned potential PET-MAD, which also gave the vibrations, and relaxed with its cell in r²SCAN (our DFT code). The gap with vibrations is from one snapshot, so its difference from the gap at rest is noisy. A gap is at Γ. It passes over one filled level for every 20 anions, and up to as many empty ones that are spread over fewer than ten atoms. The optical permittivity is from r²SCAN in VASP.", "check_against_measurements": {"summary": "Barriers for holes were compared with 18 photoemission values from three groups, mostly of simple oxides on GaN. A change of insulator within one group's values was 0.63 eV off, against 1.03 eV for predicting no change, but among the metal oxides alone it was hardly better than predicting no change. Barriers for electrons failed the same check (1.6 eV off, no better than no change), and oxynitrides, the interface's own dipole and the other properties are unchecked.", "properties": {"barrier for holes": {"bar": "missed, with an error in a change of 0.63 eV, where 0.5 was allowed and predicting no change gives 1.03", "least_change_taken_as_resolved": "0.65 eV"}}, "failed": {"barrier for electrons": "an error in a change of 1.63 eV, against a bar of 0.50 and 1.60 for predicting no change"}}, "known_limit": "Against 12 measured cases on GaN and SiC, ten of this method's conduction edges were within about 0.8 eV, as often high as low. MgO's was about 3 eV too low, and that of an oxide of Al and Ti 1.5 eV too high. So a change in the barrier for electrons between insulators was no better than predicting none.", "caveats": ["By our own rule, a cell is partly crystallised if its cations' strongest Bragg peak is over half a perfect crystal's. Glassy ones have 0.15 to 0.4 of it, and some lie between.", "The hybrid's gaps of these glasses can miss those of real films by about 2 eV either way. Silica's is 9.9 eV against a measured 8.9 (Afanas'ev and Stesmans, 2000), and MgO's barriers on GaN are 2.3 eV for holes and 0.1 for electrons, against a measured 1.2 and 2.8 (Supardan and colleagues, 2019)."], "quench_ps": 13.8, "partly_crystallised": false, "density_g_cm3": 9.017, "optical_permittivity_zz": 4.715, "gap_ev": {"r2scan": 3.596, "hse06": 4.492, "dielectric_dependent_pbe0": 4.919, "dielectric_dependent_pbe0_with_vibrations": 4.615}, "cations": {"Ga": {"anions_around": 4.0, "median_bond_angstrom": 1.928}, "Hf": {"anions_around": 6.286, "median_bond_angstrom": 2.13}}, "largest_force_left_ev_angstrom": 0.035, "structure_from_learned_potential": {"lattice_angstrom": [[11.201, 0.0, 0.0], [0.0, 11.201, 0.0], [0.0, 0.0, 11.201]], "sites_fractional": [["Hf", 0.8349, 0.2327, 0.4452], ["Ga", 0.8235, 0.7889, 0.8205], ["Hf", 0.7271, 0.9847, 0.3248], ["O", 0.2348, 0.2682, 0.4005], ["Hf", 0.8912, 0.3862, 0.7007], ["O", 0.4846, 0.2788, 0.4148], ["Hf", 0.72, 0.4678, 0.9768], ["Hf", 0.5025, 0.6732, 0.0281], ["N", 0.4234, 0.8309, 0.4461], ["O", 0.3219, 0.3734, 0.9291], ["O", 0.019, 0.0123, 0.8859], ["Hf", 0.6784, 0.2094, 0.1281], ["O", 0.4643, 0.7211, 0.7083], ["O", 0.3166, 0.1229, 0.9225], ["O", 0.8864, 0.5311, 0.0785], ["O", 0.6816, 0.273, 0.5449], ["Hf", 0.6111, 0.6066, 0.7014], ["O", 0.4153, 0.8271, 0.1299], ["Ga", 0.5508, 0.4562, 0.1901], ["Hf", 0.0542, 0.8783, 0.0187], ["Ga", 0.5741, 0.7566, 0.4402], ["Hf", 0.0663, 0.6818, 0.2366], ["O", 0.7503, 0.0722, 0.4894], ["N", 0.17, 0.0521, 0.6612], ["Hf", 0.7934, 0.6985, 0.1043], ["N", 0.1917, 0.7869, 0.6551], ["N", 0.2589, 0.3012, 0.6687], ["Hf", 0.9678, 0.1832, 0.1988], ["Hf", 0.1669, 0.4259, 0.3345], ["O", 0.6061, 0.0408, 0.6703], ["O", 0.0219, 0.7004, 0.0599], ["O", 0.4913, 0.4724, 0.6148], ["N", 0.6505, 0.5757, 0.1142], ["O", 0.7248, 0.8474, 0.4764], ["O", 0.546, 0.0524, 0.3643], ["Hf", 0.1686, 0.4024, 0.8012], ["O", 0.1444, 0.8394, 0.1845], ["Hf", 0.6559, 0.1475, 0.8247], ["O", 0.3917, 0.0979, 0.5666], ["Hf", 0.9762, 0.5872, 0.9093], ["Hf", 0.4426, 0.2504, 0.9595], ["O", 0.2723, 0.3487, 0.1932], ["N", 0.2172, 0.0081, 0.4183], ["O", 0.8936, 0.9186, 0.3322], ["N", 0.543, 0.0317, 0.9358], ["Hf", 0.4485, 0.9145, 0.283], ["Hf", 0.1419, 0.1591, 0.5102], ["O", 0.4245, 0.5456, 0.1303], ["O", 0.3242, 0.6314, 0.9521], ["O", 0.0492, 0.0321, 0.1507], ["O", 0.4899, 0.2195, 0.7832], ["Hf", 0.5496, 0.8879, 0.7809], ["O", 0.7595, 0.3655, 0.1411], ["O", 0.74, 0.4782, 0.6615], ["O", 0.6461, 0.7922, 0.031], ["O", 0.9857, 0.2476, 0.0391], ["O", 0.6372, 0.6251, 0.5104], ["O", 0.4483, 0.8133, 0.9101], ["N", 0.8641, 0.6675, 0.274], ["O", 0.1977, 0.5646, 0.2131], ["O", 0.3737, 0.0607, 0.1786], ["Hf", 0.8754, 0.4755, 0.2555], ["O", 0.7826, 0.4044, 0.3923], ["O", 0.0254, 0.5375, 0.355], ["Hf", 0.3112, 0.7318, 0.8005], ["Hf", 0.3754, 0.9608, 0.0037], ["Hf", 0.8845, 0.7564, 0.4318], ["N", 0.7989, 0.1643, 0.2694], ["O", 0.9454, 0.6638, 0.564], ["O", 0.1181, 0.486, 0.9619], ["O", 0.9373, 0.9227, 0.6126], ["O", 0.8639, 0.4311, 0.8753], ["O", 0.0647, 0.7808, 0.392], ["Hf", 0.0788, 0.9517, 0.3166], ["Hf", 0.6153, 0.4391, 0.4828], ["Hf", 0.2703, 0.4926, 0.061], ["Hf", 0.3026, 0.9196, 0.5569], ["O", 0.2211, 0.8752, 0.9277], ["N", 0.9924, 0.7714, 0.84], ["O", 0.2632, 0.5582, 0.7248], ["O", 0.6284, 0.3015, 0.9459], ["N", 0.0315, 0.5115, 0.7297], ["N", 0.6943, 0.7755, 0.7063], ["O", 0.6122, 0.8327, 0.2874], ["O", 0.5812, 0.564, 0.882], ["O", 0.221, 0.5091, 0.4939], ["Hf", 0.713, 0.9545, 0.0079], ["Hf", 0.7644, 0.9428, 0.6293], ["Ga", 0.3319, 0.4418, 0.6086], ["Hf", 0.1117, 0.6217, 0.6027], ["N", 0.5059, 0.285, 0.1487], ["O", 0.5378, 0.4959, 0.3423], ["O", 0.8127, 0.2183, 0.7625], ["O", 0.0089, 0.1258, 0.3852], ["N", 0.7516, 0.9588, 0.8247], ["O", 0.8657, 0.8732, 0.0663], ["Hf", 0.3208, 0.137, 0.7307], ["Hf", 0.9405, 0.1712, 0.8925], ["O", 0.6503, 0.0258, 0.162], ["O", 0.9658, 0.284, 0.556], ["Hf", 0.38, 0.2238, 0.2738], ["O", 0.3826, 0.9421, 0.7298], ["Hf", 0.5547, 0.1447, 0.5143], ["Hf", 0.0682, 0.9097, 0.7312], ["O", 0.0109, 0.3423, 0.2698], ["O", 0.7999, 0.6519, 0.92], ["O", 0.7764, 0.1349, 0.9888], ["O", 0.0404, 0.2791, 0.7952]]}, "structure_after_r2scan": {"lattice_angstrom": [[11.134, -0.027, -0.047], [-0.027, 11.156, -0.117], [-0.047, -0.117, 11.273]], "sites_fractional": [["Hf", 0.8374, 0.2328, 0.4449], ["Ga", 0.8234, 0.7874, 0.8185], ["Hf", 0.7255, 0.9835, 0.3253], ["O", 0.2359, 0.2703, 0.3965], ["Hf", 0.8889, 0.3834, 0.7022], ["O", 0.4864, 0.2793, 0.4154], ["Hf", 0.719, 0.4685, 0.9762], ["Hf", 0.5023, 0.6745, 0.0263], ["N", 0.422, 0.8271, 0.4454], ["O", 0.3201, 0.3694, 0.9275], ["O", 0.0206, 0.0144, 0.8886], ["Hf", 0.6785, 0.2101, 0.1292], ["O", 0.4632, 0.7197, 0.7093], ["O", 0.3137, 0.1196, 0.922], ["O", 0.8836, 0.5299, 0.0791], ["O", 0.6843, 0.2746, 0.5451], ["Hf", 0.6098, 0.6047, 0.7014], ["O", 0.4167, 0.8257, 0.128], ["Ga", 0.5517, 0.4574, 0.1872], ["Hf", 0.0529, 0.8791, 0.019], ["Ga", 0.5734, 0.7521, 0.4382], ["Hf", 0.0679, 0.6844, 0.2364], ["O", 0.7523, 0.0725, 0.4902], ["N", 0.1677, 0.0513, 0.6587], ["Hf", 0.7959, 0.701, 0.1038], ["N", 0.1905, 0.7844, 0.6555], ["N", 0.254, 0.2971, 0.6609], ["Hf", 0.9684, 0.1832, 0.2004], ["Hf", 0.1679, 0.428, 0.3306], ["O", 0.6067, 0.0431, 0.6701], ["O", 0.0144, 0.7022, 0.063], ["O", 0.491, 0.4699, 0.6123], ["N", 0.65, 0.5785, 0.1123], ["O", 0.7234, 0.8463, 0.4771], ["O", 0.5449, 0.0499, 0.3663], ["Hf", 0.1709, 0.4026, 0.7998], ["O", 0.1462, 0.8408, 0.1845], ["Hf", 0.6552, 0.1497, 0.8256], ["O", 0.3923, 0.0976, 0.5683], ["Hf", 0.9757, 0.5858, 0.9095], ["Hf", 0.4413, 0.2469, 0.9616], ["O", 0.2727, 0.3485, 0.191], ["N", 0.2221, 0.0113, 0.417], ["O", 0.893, 0.9199, 0.3344], ["N", 0.5417, 0.0357, 0.9366], ["Hf", 0.444, 0.9121, 0.2843], ["Hf", 0.1449, 0.1678, 0.5153], ["O", 0.4252, 0.5474, 0.1282], ["O", 0.3247, 0.6296, 0.9502], ["O", 0.0514, 0.033, 0.1515], ["O", 0.4873, 0.2207, 0.7855], ["Hf", 0.5485, 0.887, 0.779], ["O", 0.756, 0.3681, 0.1467], ["O", 0.741, 0.4787, 0.6639], ["O", 0.6475, 0.7937, 0.0286], ["O", 0.9884, 0.2496, 0.0441], ["O", 0.6372, 0.6229, 0.511], ["O", 0.4482, 0.8152, 0.9086], ["N", 0.8645, 0.6691, 0.2743], ["O", 0.1961, 0.5647, 0.2092], ["O", 0.3723, 0.0596, 0.178], ["Hf", 0.8741, 0.4771, 0.2572], ["O", 0.7856, 0.4056, 0.3947], ["O", 0.0292, 0.5434, 0.3553], ["Hf", 0.3101, 0.7302, 0.801], ["Hf", 0.3751, 0.9604, 0.005], ["Hf", 0.8864, 0.7584, 0.4339], ["N", 0.7984, 0.1648, 0.2709], ["O", 0.9455, 0.6628, 0.5632], ["O", 0.1188, 0.4885, 0.9598], ["O", 0.9369, 0.9181, 0.6144], ["O", 0.8636, 0.4276, 0.876], ["O", 0.0668, 0.7855, 0.392], ["Hf", 0.0803, 0.9553, 0.3174], ["Hf", 0.6152, 0.4378, 0.4793], ["Hf", 0.2711, 0.4909, 0.0602], ["Hf", 0.3009, 0.917, 0.5531], ["O", 0.2205, 0.8737, 0.9256], ["N", 0.9924, 0.7721, 0.8438], ["O", 0.2636, 0.5552, 0.7228], ["O", 0.6274, 0.3011, 0.9478], ["N", 0.0304, 0.5103, 0.7307], ["N", 0.6929, 0.7742, 0.7051], ["O", 0.6095, 0.8305, 0.2875], ["O", 0.5813, 0.5627, 0.8809], ["O", 0.2221, 0.5075, 0.4924], ["Hf", 0.7129, 0.9565, 0.008], ["Hf", 0.7639, 0.9441, 0.63], ["Ga", 0.3311, 0.4375, 0.6045], ["Hf", 0.1106, 0.6179, 0.6022], ["N", 0.5044, 0.2856, 0.1481], ["O", 0.5397, 0.4968, 0.3391], ["O", 0.8141, 0.2141, 0.7636], ["O", 0.0121, 0.129, 0.3844], ["N", 0.7494, 0.9571, 0.8247], ["O", 0.8664, 0.8788, 0.0673], ["Hf", 0.3198, 0.1336, 0.7319], ["Hf", 0.9434, 0.1738, 0.8959], ["O", 0.65, 0.0264, 0.1624], ["O", 0.9707, 0.2824, 0.5587], ["Hf", 0.3788, 0.2239, 0.2741], ["O", 0.3827, 0.942, 0.7255], ["Hf", 0.5553, 0.1449, 0.5155], ["Hf", 0.0697, 0.9096, 0.7332], ["O", 0.0097, 0.3447, 0.2731], ["O", 0.7997, 0.6512, 0.9193], ["O", 0.7777, 0.1369, 0.9897], ["O", 0.0437, 0.2778, 0.7984]]}, "run_times": ["r²SCAN and HSE06 on the channel's crystal in our DFT code (8 atoms): 8 s on 16 vCPUs (Intel Xeon).", "melt, quench and vibrations of the glass with PET-MAD, 6 runs (108 atoms): 1,229 to 2,431 s each on 4 vCPUs (AMD EPYC, Intel Xeon).", "r²SCAN relaxation of the glass in our DFT code, 6 runs (108 atoms): 190 to 1,023 s each on 16 vCPUs (AMD EPYC, Intel Xeon).", "levels of the glass in our DFT code, once with HSE06 and twice with dielectric-dependent PBE0, 6 runs (108 atoms): 527 to 1,532 s each on 16 vCPUs (AMD EPYC, Intel Xeon).", "melt and quench of the insulator on the channel with PET-MAD, 10 runs (287 atoms): 1,191 to 4,056 s each on 16 vCPUs (AMD EPYC).", "r²SCAN relaxation of the stack in our DFT code, 10 runs (383 atoms): 319 to 854 s each on 16 vCPUs (AMD EPYC, Intel Xeon)."]}